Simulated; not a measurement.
{"formula": "KBC3F5", "space_group": "P2_1/c", "property": "refractive index and optical absorption", "method": {"name": "r²SCAN by independent particles, moved to HSE06's gap, without excitons, local fields, phonons or spin–orbit coupling", "program": "dft", "known_error": "In our tests on 54 crystals with direct gaps over 1.2 eV, it missed the refractive index measured below the gap by 3% on average, while Abbe numbers were about a quarter too high, and absorption near the edge was often only half the measured."}, "notes": ["Local fields, which are strong in a molecule or a molecular ion, would lower the index most along its bonds, and can halve the birefringence.", "The onsets rest on HSE06's gap, which is too narrow in such halides, and leave out excitons, which lower a real edge and so take back part of that error. In our tests on five, that gap lay from 1.5 eV under the measured edge of absorption to 0.3 above it.", "Coordinates of k are in the reciprocal axes of the conventional cell.", "The remaining notes are on the crystal's structure and ground state.", "The gap of a halide in r²SCAN is typically 25 to 35% too narrow, by our tests."], "structure": {"cell": {"a": 7.05, "b": 15.9, "c": 10.106, "beta": 117.13}, "sites": [["K", "4e", 0.1767, 0.0983, 0.4473], ["K", "4e", 0.2972, 0.7496, 0.9439], ["B", "4e", 0.288, 0.2356, 0.171], ["B", "4e", 0.393, 0.5822, 0.1801], ["C", "4e", 0.0677, 0.0611, 0.8644], ["C", "4e", 0.1109, 0.1367, 0.9407], ["C", "4e", 0.1847, 0.5085, 0.4369], ["C", "4e", 0.2687, 0.1464, 0.0858], ["C", "4e", 0.3475, 0.5004, 0.5804], ["C", "4e", 0.3985, 0.0753, 0.1573], ["F", "4e", 0.0182, 0.7012, 0.636], ["F", "4e", 0.0899, 0.5548, 0.7745], ["F", "4e", 0.0932, 0.2188, 0.6079], ["F", "4e", 0.1381, 0.584, 0.3691], ["F", "4e", 0.2413, 0.5171, 0.1543], ["F", "4e", 0.2822, 0.6587, 0.1692], ["F", "4e", 0.3378, 0.2224, 0.3217], ["F", "4e", 0.444, 0.579, 0.0598], ["F", "4e", 0.4419, 0.2098, 0.6636], ["F", "4e", 0.4513, 0.5726, 0.6417]], "relaxed_in": "r²SCAN", "starting_structure": "a measured one from the Crystallography Open Database"}, "values": {"refractive_index_at_long_wavelengths": 1.56, "electronic_permittivity": 2.43, "refractive_index_at_589_nm": 1.58, "refractive_index_at_589_nm_by_polarisation": {"at 22° from a": 1.43, "along b": 1.64, "at 50° from c": 1.66}, "birefringence_at_long_wavelengths": 0.203, "birefringence_at_589_nm": 0.226, "abbe_number": 32, "onset_of_direct_absorption_at_1_per_μm_eV": 5.3, "onset_above_band_gap_eV": 0.11, "onset_of_direct_absorption_at_10_per_μm_eV": 5.31, "direct_absorption_at_589_nm_per_μm": 0, "efficiency_of_an_ideal_solar_cell_0.5_μm_thick_by_direct_absorption_percent": 0.0}, "ground_state": {"method": "r²SCAN", "program": "dft", "energy_above_hull_meV_per_atom": 348, "magnetic_order": "none"}, "notes_on_the_results": {"notes": ["Every transition is moved up by 0.87 eV, which makes the least direct gap 5.30 eV, as in HSE06. The band gap in HSE06 is 5.19 eV, and without phonons nothing is absorbed between the two.", "The transition across r²SCAN's least direct gap, at a point near k = (0.12, 0.08, 0.28), is weak: its Kane energy 2|p|²/m is 0.19 eV, as a mean over polarisations. Several states lie at each end, and the Kane energy is summed over those at one end. The first transition at that point whose mean Kane energy is 1 eV or more lies 0.18 eV higher. But absorption is strong just above that gap, so the transition across the least direct gap doesn't describe the edge.", "Some polarisation reaches 1 per μm at 5.30 eV, and at 5.54 eV all of them do, a spread of 0.24 eV. The first polarisation lies at 52° from c and the last at 18° from a, 83° apart.", "Up to 12 eV, the mean ε₂, smoothed by 0.1 eV, has peaks of 4.5 at 6.0 eV, 2.8 at 6.6 eV, 0.51 at 8.9 eV and 0.56 at 10.0 eV."]}, "run_times": {"this_property": ["HSE06 single point with band energies (80 atoms, 6 k-points, bands at 8 k-points): 72 s on 32 vCPUs (Intel Xeon).", "r²SCAN single point with independent-particle optics (80 atoms, 24 k-points, 458 bands, k·p interpolation between the k-points): 3.0 min on 16 vCPUs (Intel Xeon).", "r²SCAN single point with independent-particle optics (80 atoms, 24 k-points, 1 k-point for the optics, 131 empty bands): 59 s on 16 vCPUs (Intel Xeon).", "Together these used 1.7 vCPU-hours."]}}